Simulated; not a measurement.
{"formula": "C12H10CdCl2N2O6", "space_group": "P2_1/c", "property": "band gap", "method": {"name": "HSE06, without phonons or spin–orbit coupling, but for the values that name the coupling", "program": "dft", "known_error": "In our tests on crystals other than halides to which it gave 4 to 6 eV, HSE06 missed 14 measured band gaps by 0.4 eV on average, nearly always too narrow, and 28 edges of absorption by as much, either way."}, "notes": ["HSE06's band edges were sought on its k-mesh, at points where the ground state's bands lie at or near their edges, and where its own levels pointed to a narrower gap. So a place that symmetry doesn't fix is usually taken from those bands, and is only rough.", "Coordinates of k are in the reciprocal axes of the conventional cell."], "structure": {"cell": {"a": 5.531, "b": 9.171, "c": 15.046, "beta": 104.8}, "sites": [["N", "4e", 0.1755, 0.1924, 0.1003], ["H", "4e", 0.0585, 0.6374, 0.3179], ["H", "4e", 0.2787, 0.6976, 0.6031], ["H", "4e", 0.4161, -0.0074, 0.771], ["H", "4e", 0.4246, 0.2343, 0.5272], ["H", "4e", 0.5054, 0.6138, 0.5793], ["Cd", "2a", 0, 0, 0], ["C", "4e", 0.0591, 0.1682, 0.8192], ["C", "4e", 0.085, 0.2122, 0.1735], ["C", "4e", 0.1684, 0.178, 0.7377], ["C", "4e", 0.3504, 0.2157, 0.5863], ["C", "4e", 0.3485, 0.0814, 0.7237], ["C", "4e", 0.4372, 0.1011, 0.6462], ["O", "4e", 0.1331, 0.7402, 0.683], ["O", "4e", 0.174, 0.086, 0.8852], ["O", "4e", 0.3356, 0.6506, 0.5524], ["Cl", "4e", 0.338, 0.0138, 0.3758]], "relaxed_in": "r²SCAN+rVV10", "starting_structure": "a measured one from the Crystallography Open Database"}, "values": {"band_gap_eV": 4.6, "gap_type": "indirect", "valence_top_at": "zone-boundary point k = (0, 0, 0.5)", "conduction_bottom_at": "zone-boundary point k = (0.5, 0, 0)", "least_direct_gap_eV": 4.79, "least_direct_gap_at": "near k = (0.28, 0, −0.01)", "band_gap_with_spin_orbit_eV": 4.59}, "ground_state": {"method": "r²SCAN+rVV10", "program": "dft", "energy_above_hull_meV_per_atom": 245, "band_gap_eV": 3.6, "magnetic_order": "none"}, "notes_on_the_results": {"notes": ["The gap with spin–orbit coupling is HSE06's, less the 0.01 eV that the coupling takes from the gap in r²SCAN on this structure."]}, "run_times": {"this_property": ["HSE06 single point with band energies (66 atoms, 8 k-points, bands at 5 k-points): 40 s on 32 vCPUs (AMD EPYC).", "r²SCAN single point, 2 runs (66 atoms): 7 s (16 k-points) and 27 s (60 k-points) on 16 vCPUs (AMD EPYC).", "r²SCAN single point with band energies, 2 runs (66 atoms, 16 k-points): 18 s (bands at 20 k-points) and 34 s (bands at 63 k-points) on 16 vCPUs (AMD EPYC).", "r²SCAN+SOC single point with band energies (66 atoms, 16 k-points, with a search for the band edges over many further k-points): 45 s on 16 vCPUs (AMD EPYC).", "Together these used 56 vCPU-minutes.", "Of these, the runs added for a study of the band edges with spin–orbit coupling (methods run: r²SCAN, r²SCAN+SOC) used 35 vCPU-minutes.", "A calculation may also rest on runs that weren't added for it."]}}